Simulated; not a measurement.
{"formula": "BaCrO4", "space_group": "Pnma", "property": "relaxed structure and ground state", "method": {"name": "BLYP", "program": "dft", "in_general": "The crystal is relaxed with density functional theory in a plane-wave PAW code, using BLYP, a GGA functional, with spin. DFT starts from a learned potential's guess (PET-MAD or PET-OMat) where that lies near the starting structure, and from the starting structure too where the guess goes far. A few collinear magnetic orders are tried wherever a moment survives, and the relaxation keeps the starting symmetry unless such an order lowers it. All this is at 0 K, for perfectly ordered crystals, without zero-point energy, spin–orbit coupling, a Hubbard U or long-range dispersion forces."}, "structure": {"cell": {"a": 9.213, "b": 5.826, "c": 7.517}, "sites": [["Ba", "4c", 0.1825, 0.25, 0.1554], ["Cr", "4c", 0.0562, 0.25, 0.6885], ["O", "4c", 0.1796, 0.25, 0.5287], ["O", "4c", 0.39, 0.25, 0.8929], ["O", "8d", 0.0786, 0.0162, 0.815]], "relaxed_in": "BLYP", "starting_structure": "a calculated one from the Materials Project", "before_relaxation": {"space_group": "Pnma", "cell": {"a": 9.153, "b": 5.537, "c": 7.364}, "sites": [["Ba", "4c", 0.1839, 0.25, 0.1549], ["Cr", "4c", 0.0573, 0.25, 0.6943], ["O", "4c", 0.1804, 0.25, 0.5324], ["O", "4c", 0.3895, 0.25, 0.8832], ["O", "8d", 0.0817, 0.0083, 0.8226]]}}, "values": {"volume_Å3_per_atom": 16.81, "density_g_per_cm3": 4.17, "formation_energy_eV_per_atom": -2.589, "band_gap_eV": 2.81, "least_direct_gap_eV": 2.85, "magnetic_order": "none"}, "notes_on_the_results": {"notes": ["Relaxed BaCrO₄: space group Pnma, 24 atoms in the primitive cell, 16.81 Å³ per atom, 4.17 g/cm³", "Neighbours: Ba has 10 O at 2.75 to 3.32 Å [2 more O at 3.48 Å]. Cr has 4 O (2 at 1.65 and 2 at 1.67 Å) [CrO₄ tetrahedron]. O1 has 1 Cr at 1.65 Å and 3 Ba (1 at 2.81 and 2 at 3.32 Å). O2 has 1 Cr at 1.65 Å and 1 Ba at 2.75 Å. O3 has 1 Cr at 1.67 Å and 3 Ba (1 at 2.87, 1 at 2.95 and 1 at 3.05 Å). The shortest Ba–Cr distance is 3.70 Å.", "Formation energy: −2.589 eV per atom, from bcc Ba (space group Im-3m), antiferromagnetic bcc Cr (space group Im-3m) and O₂ molecules.", "Magnetism: no moments survive from a start with parallel spins.", "Band gap (BLYP): 2.81 eV, indirect, from the zone-boundary point k = (0.5, 0, 0.5) to Γ. The least direct gap is 2.85 eV, at a point near k = (0, 0, 0.3). Here k is in the reciprocal axes of the conventional cell."]}, "run_times": {"this_calculation": ["BLYP single point, 2 runs (24 atoms): 22 s (96 k-points) and 55 s (24 k-points, spin-polarised) on 4 vCPUs (Intel Xeon).", "BLYP relaxation (24 atoms, 24 k-points, 10 steps): 1.9 min on 4 vCPUs (Intel Xeon).", "BLYP single point with band energies (24 atoms, 24 k-points, bands at 58 k-points): 6 s on 16 vCPUs (AMD EPYC).", "BLYP single point with band energies (24 atoms, 24 k-points, bands at 28 k-points): 28 s on 4 vCPUs (Intel Xeon).", "Together these used 16 vCPU-minutes."]}}